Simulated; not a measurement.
{"film": "amorphous Ga₂O₃", "defect": "an oxygen vacancy", "method": "Plane-wave PAW DFT in VASP 6.6.1, with the potentials In_d, Ga_d_GW, Zn, O and H, at 450 eV, in a periodic amorphous cell of about 72 metal atoms, made self-consistent at the one k-point (¼, ¼, ¼). Each run begins with a rough one in PBEsol, which in a charged cell gives a BRMIX warning, as it starts from neutral atoms. Every run is a single point at a structure that r²SCAN relaxed in our DFT code, in a cell that a learned potential had quenched. A defect's structure is a minimum from a search about one site. It needn't be the lowest there, nor its charge the stable one. The cell has one defect for about 100 O, and a uniform background cancels any charge. Its O are matched to the perfect film's by the least movement, which also names any vacant site, and a distance from the defect is from the nearest of that site and its H. r²SCAN and LAK are meta-GGAs, and HSE06 is a screened hybrid. A hyperfine coupling, as ESR or ENDOR sees it, is between the cell's one unpaired electron and a nucleus, with the atoms at rest, scalar relativity and no spin–orbit coupling. It has an isotropic (Fermi contact) part and a dipolar one, and its principal values include both. The core's polarisation is included for O, and left out for the metals. The nuclear g-factors are 5.586 for ¹H, −0.758 for ¹⁷O, 1.231 for ¹¹⁵In, 1.344 for ⁶⁹Ga and 0.350 for ⁶⁷Zn, from PySCF's table. An atom's spin is that within its own sphere, so the atoms' spins add up to less than one, and H's small sphere holds only about 37% of a neutral H atom's. The spread is the share of the atoms over which the spin lies, by the participation ratio of their spins' sizes. The pattern's standard deviation is that in field of all the ESR lines together, resolved splittings included, from the couplings of all the cell's In, Ga and H, taken as those isotopes, over all directions, at a g of 2 and in a much greater field. It isn't one line's width, and where one nucleus gives most of it, ESR may see separate lines. In, Ga and Zn count as bonded to O within 2.65, 2.35 and 2.5 Å, and to H within 2.45, 2.2 and 2.25, and H to O within 1.3.", "film's_making": "The film is modelled by 8 cubic, periodic and stoichiometric cells of 180 atoms, with no surface and no hydrogen of their own. A learned potential cooled each from a melt, at 10 K/ps from 1,900 to 700 K, at no pressure. r²SCAN relaxed the cells to zero pressure, though a cube keeps a shear stress of about 1 GPa, and aged them: it put a vacancy (neutral, and +2) or a proton at each O, or a hydride beside each metal atom, relaxed, undid that and relaxed again, and kept any form that was over 0.04 eV lower with no O–O or metal–metal bond. A wider search can still find lower ones. A sputtered or ALD film isn't made so, and its structure may differ.", "known_errors": "Such a form is almost never the stable one, and many sites have none. Of about 2,100, 99% lay over the mean of the two neighbouring charges in HSE06, and a neutral H atom by 1.7 to 3.2 eV. In eight small radicals in r²SCAN, each element's largest principal values were on average within 3% of those of PySCF with all electrons. In another, whose spin lies in a p orbital of O, r²SCAN's isotropic part there was 50% too large, and HSE06's 4%. At a Zn with spin in its d shell, the core's term that is left out can exceed the isotropic coupling. In six defects' cells in r²SCAN, four k-points moved the largest isotropic coupling by at most 3%, though in three the gap closed, so a larger cell, which wasn't tried, might not hold the electron so. LAK's and HSE06's values are at r²SCAN's structure, and would differ at their own. No second code has repeated a film.", "lab_check": "Against the largest principal values at ten nuclei, of interstitial Zn in ZnSe, H in CaF₂, muonium in MgO and the radicals ZnH, GaO and InO, HSE06's median miss was 5%, with eight within 30%, which passes our bars of 15% and three quarters. r²SCAN's was 5%, and LAK's 6%. But the only Ga and In among them, in GaO and InO, were 46 and 68% too small in HSE06, 30 and 44% in r²SCAN, and 10 and 12% in LAK. We found no measured coupling of a vacancy, or in a film.", "series": "Hyperfine couplings: oxygen vacancies in amorphous Ga₂O₃", "cell": {"name": "cell 4, site 104", "atoms_with_no_defect": "Ga72 O108", "side_Å": 12.82, "film's_density_g/cm³": 5.26}, "charge": "+1", "metals_about_the_vacant_site_in_the_perfect_film": "Ga3", "about_this_form": ["The perfect film here is a lower form of the cell, to which the search for this defect led."], "electrons": "one more than O²⁻, OH⁻, H⁻ and H₂ need", "spin's_spread": {"r²SCAN": 0.03, "LAK": 0.03, "HSE06": 0.028}, "atom_with_the_most_spin_in_its_sphere": {"r²SCAN": "Ga 65", "LAK": "Ga 65", "HSE06": "Ga 65"}, "nuclei,_which_are_any_H_and_the_atoms_with_the_most_spin_or_contact_density": [{"nucleus": "⁶⁹Ga of atom 65", "neighbours": "O at 1.86, 1.88 and 1.89 Å; nearest metal Ga at 2.92 Å", "from_the_defect_Å": 1.85, "in_the_perfect_film": "O at 1.82, 1.84, 1.87, 1.93 and 2.29 Å; nearest metal Ga at 2.94 Å", "moved_from_there_Å": 0.14, "spin_in_s,_p_and_d": {"r²SCAN": "0.129 0.118 0.006", "LAK": "0.132 0.118 0.005", "HSE06": "0.133 0.120 0.008"}, "isotropic_coupling_MHz": {"r²SCAN": 2508, "LAK": 2598, "HSE06": 2562}, "principal_values_MHz": {"r²SCAN": [2433, 2434, 2657], "LAK": [2519, 2519, 2756], "HSE06": [2485, 2486, 2716]}}, {"nucleus": "¹⁷O of atom 154", "neighbours_(and_how_many_O_each_metal_has)": "Ga at 1.90 Å (4 O), Ga at 1.91 Å (4 O), Ga at 2.00 Å (5 O)", "from_the_defect_Å": 2.62, "in_the_perfect_film": "Ga at 1.86 Å (4 O), Ga at 1.88 Å (5 O), Ga at 2.29 Å (5 O)", "moved_from_there_Å": 0.38, "spin_in_s,_p_and_d": {"r²SCAN": "0.008 0.065 0.000", "LAK": "0.008 0.067 0.000", "HSE06": "0.008 0.062 0.000"}, "isotropic_coupling_MHz": {"r²SCAN": -73, "LAK": -75, "HSE06": -72}, "principal_values_MHz": {"r²SCAN": [-59, -60, -100], "LAK": [-62, -63, -101], "HSE06": [-59, -59, -99]}}, {"nucleus": "¹⁷O of atom 158", "neighbours_(and_how_many_O_each_metal_has)": "Ga at 1.88 Å (4 O), Ga at 1.89 Å (3 O), Ga at 1.92 Å (4 O)", "from_the_defect_Å": 2.89, "in_the_perfect_film": "Ga at 1.86 Å (4 O), Ga at 1.93 Å (5 O), Ga at 1.93 Å (5 O)", "moved_from_there_Å": 0.11, "spin_in_s,_p_and_d": {"r²SCAN": "0.007 0.062 0.000", "LAK": "0.007 0.065 0.000", "HSE06": "0.007 0.058 0.000"}, "isotropic_coupling_MHz": {"r²SCAN": -61.0, "LAK": -62.1, "HSE06": -59.7}, "principal_values_MHz": {"r²SCAN": [-48.2, -48.4, -86.4], "LAK": [-49.4, -49.9, -87.1], "HSE06": [-47.5, -47.6, -84.1]}}, {"nucleus": "⁶⁹Ga of atom 32", "neighbours": "O at 1.78, 1.88, 1.91 and 1.94 Å; nearest metal Ga at 2.79 Å", "from_the_defect_Å": 1.91, "in_the_perfect_film": "O at 1.81, 1.82, 1.86 and 1.88 Å; nearest metal Ga at 2.78 Å", "moved_from_there_Å": 0.71, "spin_in_s,_p_and_d": {"r²SCAN": "0.001 0.005 0.008", "LAK": "0.000 0.003 0.008", "HSE06": "0.001 0.006 0.008"}, "isotropic_coupling_MHz": {"r²SCAN": 26.1, "LAK": 1.0, "HSE06": 20.8}, "principal_values_MHz": {"r²SCAN": [15.9, 18.4, 44.0], "LAK": [-7.3, -10.1, 20.2], "HSE06": [10.5, 12.7, 39.3]}}, {"nucleus": "⁶⁹Ga of atom 26", "neighbours": "O at 1.83, 1.86, 1.88 and 1.89 Å; nearest metal Ga at 2.85 Å", "from_the_defect_Å": 1.79, "in_the_perfect_film": "O at 1.81, 1.84, 1.85 and 1.87 Å; nearest metal Ga at 2.86 Å", "moved_from_there_Å": 0.32, "spin_in_s,_p_and_d": {"r²SCAN": "0.002 0.004 0.006", "LAK": "0.000 0.002 0.006", "HSE06": "0.002 0.005 0.006"}, "isotropic_coupling_MHz": {"r²SCAN": 41.3, "LAK": 15.1, "HSE06": 34.5}, "principal_values_MHz": {"r²SCAN": [33.5, 36.0, 54.5], "LAK": [7.2, 9.7, 28.5], "HSE06": [26.5, 28.9, 48.2]}}, {"nucleus": "⁶⁹Ga of atom 15", "neighbours": "O at 1.81, 1.86, 1.93 and 1.98 Å; nearest metal Ga at 2.94 Å", "from_the_defect_Å": 4.92, "in_the_perfect_film": "O at 1.80, 1.85, 1.87 and 1.87 Å; nearest metal Ga at 2.88 Å", "moved_from_there_Å": 0.36, "spin_in_s,_p_and_d": {"r²SCAN": "0.002 0.002 0.001", "LAK": "0.002 0.002 0.001", "HSE06": "0.002 0.002 0.001"}, "isotropic_coupling_MHz": {"r²SCAN": 40.9, "LAK": 35.6, "HSE06": 35.0}, "principal_values_MHz": {"r²SCAN": [38.7, 39.0, 45.2], "LAK": [33.3, 33.5, 40.1], "HSE06": [32.9, 33.1, 39.2]}}, {"nucleus": "⁶⁹Ga of atom 36", "neighbours": "O at 1.88, 1.89, 1.95, 1.98 and 2.04 Å; nearest metal Ga at 2.84 Å", "from_the_defect_Å": 3.56, "in_the_perfect_film": "O at 1.86, 1.86, 1.90, 1.94 and 2.22 Å; nearest metal Ga at 2.78 Å", "moved_from_there_Å": 0.55, "spin_in_s,_p_and_d": {"r²SCAN": "0.002 0.002 0.001", "LAK": "0.002 0.002 0.001", "HSE06": "0.002 0.002 0.001"}, "isotropic_coupling_MHz": {"r²SCAN": 35.2, "LAK": 31.0, "HSE06": 30.9}, "principal_values_MHz": {"r²SCAN": [33.0, 33.3, 39.2], "LAK": [28.6, 29.0, 35.4], "HSE06": [28.8, 29.1, 34.7]}}], "ESR_pattern's_standard_deviation_mT": {"whole": {"r²SCAN": 100.3, "LAK": 103.9, "HSE06": 102.5}, "without_the_nucleus_that_adds_most": {"r²SCAN": 3.4, "LAK": 2.4, "HSE06": 2.9}}, "run_times": ["r²SCAN single point with spin, and hyperfine couplings, in VASP (179 atoms): 1,937 s on 16 vCPUs (Intel Xeon).", "LAK single point with spin, and hyperfine couplings, in VASP (179 atoms): 2,709 s on 16 vCPUs (Intel Xeon).", "HSE06 single point with spin, and hyperfine couplings, in VASP (179 atoms): 3,544 s on 32 vCPUs (AMD EPYC)."]}